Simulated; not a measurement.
{"formula": "MnFeGa", "space_group": "Pnma", "property": "surface energy and work function", "of": {"face": "(0 0 1)", "termination": "Mn, with Ga at 0.22 Å beneath it as cut"}, "method": {"name": "r²SCAN on a slab", "program": "dft", "known_error": "In our r²SCAN tests on four faces of Fe and Ni, work functions were 0.25 to 1.0 eV too low, and Fe's mean surface energy matched measurement; other magnets' are untested."}, "notes": ["The slab was started in the crystal's magnetic order, and no other was tried at the face.", "The surface stress is rough: in our test on one face of a metal, it went from 0.8 to 1.9 N/m with the mesh and the thickness.", "The moments are sizes, for each element's outermost atoms, however deep those lie. Each is within a sphere whose radius is about 0.4 of its atom's shortest bond, so a change in that bond at the face changes the value by that alone.", "The slab is bare and stoichiometric. A learned potential (PET-OMat) chose its cut and starting positions, from which r²SCAN relaxed it. A reconstruction may have been missed, and no other thickness was tried.", "The remaining notes are on the crystal's structure and ground state.", "r²SCAN puts the magnetic metals Cr, Fe and Co too low in energy beside many of their compounds, so one that has been made can seem unstable, most of all where that element is among its competing phases.", "r²SCAN can give a metal moments that are too large, or that the real one lacks, and can choose the wrong order.", "r²SCAN's large moments on Mn made several metals' volumes over 5% too large in our tests."], "structure": {"cell": {"a": 4.999, "b": 4.115, "c": 7.698}, "sites": [["Mn", "4c", 0.1133, 0.25, 0.1782], ["Fe", "4c", 0.1366, 0.25, 0.52], ["Ga", "4c", 0.1817, 0.25, 0.8499]], "relaxed_in": "r²SCAN", "starting_structure": "a calculated one from the Open Quantum Materials Database", "slab": {"atoms": 24, "thickness_A": 15.4, "surface_cell": {"a": 4.11, "b": 5.0, "gamma": 90.0}}}, "values": {"surface_energy_J_per_m2": 1.67, "work_function_eV": 4.17, "tensile_surface_stress_averaged_over_directions_N_per_m": 2.1, "outer_atoms_move_out_from_slab_middle_A": {"Mn": 0.04}, "moment_within_spheres_of_topmost_atoms_μB": {"Mn": 3.93, "Fe": 2.78}, "their_moment_within_spheres_in_the_crystal_μB": {"Mn": 3.38, "Fe": 2.63}}, "ground_state": {"method": "r²SCAN", "program": "dft", "energy_above_hull_meV_per_atom": 13, "magnetic_order": "ferromagnetic"}, "notes_on_the_results": {"notes": ["The cut breaks 19.4 Mn–Ga (2.65 Å), 9.7 Fe–Ga (2.55 Å), 9.7 Ga–Ga (2.94 Å), 9.7 Mn–Fe (2.63 Å) and 9.7 Mn–Mn (2.73 Å) bonds per nm², for the two new faces together."]}, "run_times": {"this_property": ["The learned potential PET-OMat, first guess at the structure, which DFT may not use (12 atoms): 9 s on 4 vCPUs (Intel Xeon).", "The learned potential PET-OMat, screening and relaxations of candidate slabs, 4 runs (at most 96 atoms): from 36 s (1 face) to 4.3 min (15 faces) on 16 vCPUs (AMD EPYC), summing to 6.9 min.", "r²SCAN relaxation in a fixed cell, 2 runs (36 atoms, spin-polarised, cell with vacuum, 5 steps): 5 s (45 k-points) and 6 s (36 k-points) on one H100 GPU.", "r²SCAN relaxation in a fixed cell (24 atoms, 72 k-points, spin-polarised, cell with vacuum, 4 steps): 9.7 min on 4 vCPUs (Intel Xeon Platinum 8488C).", "r²SCAN single point, 5 runs (spin-polarised): from 27 s (12 atoms, 1,386 k-points) to 4.5 min (36 atoms, 112 k-points, cell with vacuum) on 16 vCPUs, summing to 9.6 min.", "r²SCAN single point (12 atoms, 1,456 k-points, spin-polarised): 2.7 min on 4 vCPUs (Intel Xeon 6975P-C).", "Together these used 5.2 vCPU-hours and 12 s of an H100.", "These runs were for 3 cuts of its faces together."]}}